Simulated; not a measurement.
{"formula": "KNaPrNbO5", "space_group": "P4/nmm", "property": "lattice thermal conductivity", "of": {"temperature_K": 300}, "method": {"name": "the phonons' Boltzmann equation with three-phonon, four-phonon and isotope scattering, and wave-like tunnelling between branches, on forces from r²SCAN", "program": "Our DFT code, phono3py 4.13 and FourPhonon 1.3, with our own scripts for the force constants", "known_error": "In our test of r²SCAN near 300 K on 7 crystals with such strongly damped phonons, it was typically a factor of 1.4 from the measured value, and mostly too low."}, "notes": ["The crystal is taken as perfectly ordered, and any mixing of its elements on one kind of site, as in a solid solution, would usually lower the conductivity, and greatly if their masses differ widely.", "The conductivity is a mean over directions, for the perfect lattice as it is at 0 K, whether or not that survives to this temperature.", "The force constants were fitted to the forces in 66 randomly displaced supercells, with Born charges found by perturbation theory in our DFT code with r²SCAN.", "The strongest bonds set the cubic forces' share, which says little of a loosely held atom.", "The carriers' medians are weighted by the heat that each mode carries, and that of the free path needn't be the product of the other two. These medians follow whichever modes still carry the heat, so more scattering can raise them.", "Branches are counted from the lowest at each wavevector.", "The phonons' mesh has 405 wavevectors, and a listed mode's share of the heat is that of all its equivalent wavevectors together. The modes nearest Γ also stand for the longer waves that the mesh misses, so their shares, and those of the lowest frequencies, depend on the mesh.", "Tunnelling between branches is in the conductivity, and is left out of the shares of the heat and of the medians.", "The 4f levels of Pr, which scatter phonons and hold heat in a real crystal, are left out.", "An element's sites are numbered in the order in which the structure lists them.", "Wavevectors q are in the reciprocal axes of the conventional cell.", "Our tests of these vibrations against measurement had no crystal with a partly filled 4f shell in the core.", "The remaining notes are on the crystal's structure and ground state.", "Pr is calculated as trivalent, with its 4f electrons held in the core, so their moment and levels are left out. Its PAW file is pslibrary's, regenerated with an added f projector that was set by agreement with VASP.", "Pr's filled 4f level can really lie above the anions' bands, and narrow the gap greatly.", "The gap in r²SCAN is usually too narrow, unless a real 4f level lies inside it."], "caution": "Some of these results are doubtful; see the notes after them.", "structure": {"origin_choice": 2, "cell": {"a": 5.766, "c": 8.26}, "sites": [["K", "2a", 0.75, 0.25, 0], ["Na", "2c", 0.25, 0.25, 0.2411], ["Pr", "2b", 0.75, 0.25, 0.5], ["Nb", "2c", 0.25, 0.25, 0.7454], ["O", "2c", 0.25, 0.25, 0.9675], ["O", "8j", 0.0207, 0.0207, 0.6745]], "relaxed_in": "r²SCAN", "starting_structure": "a calculated one from the Materials Project"}, "values": {"conductivity_W_per_m_K": 3.0, "conductivity_by_axis_W_per_m_K": {"a": 3.4, "b": 3.4, "c": 2.2}, "isotopically_pure_conductivity_W_per_m_K": 3.0, "conductivity_in_100_nm_grains_W_per_m_K": 2.2, "conductivity_by_axis_within_one_100_nm_grain_W_per_m_K": {"a": 2.5, "b": 2.5, "c": 1.6}, "frequency_below_which_heat_is_carried_in_100_nm_grains_cm-1": {"50%": 66, "90%": 378}, "percent_of_heat_by_the_lowest_three_branches_in_100_nm_grains": 52, "lattice_thermal_diffusivity_mm2_per_s": 1.3, "isochoric_heat_capacity_MJ_per_m3_K": 2.2, "heat_carriers": {"median_free_path_nm": 28, "median_speed_km_per_s": 2.6, "median_lifetime_ps": 8.4, "percent_of_heat_capacity_that_carries_half_the_heat": 0.61}, "frequency_below_which_heat_is_carried_cm-1": {"50%": 51, "90%": 296}, "percent_of_heat_by_frequency_cm-1": {"0 to 50": 49, "50 to 100": 29, "100 to 150": 4, "150 to 200": 4, "200 to 250": 3, "250 to 300": 1, "300 to 350": 2, "350 to 400": 2, "400 to 450": 1, "450 to 500": 1, "over 500": 5}, "percent_of_heat_by_branch": {"1": 19, "2": 24, "3": 21, "4": 3, "5": 9, "6": 2, "7 to 54": 22}, "modes_that_carry_the_most_heat": [{"branch": 3, "at": "q = (1/9, 0, 0)", "equivalent_wavevectors": 4, "frequency_cm-1": 40, "speed_km_per_s": 6.0, "lifetime_ps": 21, "percent_of_heat": 7.2}, {"branch": 2, "at": "q = (1/9, 0, 0)", "equivalent_wavevectors": 4, "frequency_cm-1": 17, "speed_km_per_s": 2.7, "lifetime_ps": 65, "percent_of_heat": 4.4}, {"branch": 2, "at": "q = (1/9, 0, 1/5)", "equivalent_wavevectors": 8, "frequency_cm-1": 33, "speed_km_per_s": 2.9, "lifetime_ps": 23, "percent_of_heat": 3.8}, {"branch": 3, "at": "q = (1/9, 0, 1/5)", "equivalent_wavevectors": 8, "frequency_cm-1": 52, "speed_km_per_s": 4.7, "lifetime_ps": 8.8, "percent_of_heat": 3.7}, {"branch": 1, "at": "q = (1/9, 0, 1/5)", "equivalent_wavevectors": 8, "frequency_cm-1": 26, "speed_km_per_s": 2.5, "lifetime_ps": 26, "percent_of_heat": 3.1}, {"branch": 1, "at": "q = (1/9, 0, 0)", "equivalent_wavevectors": 4, "frequency_cm-1": 16, "speed_km_per_s": 2.5, "lifetime_ps": 52, "percent_of_heat": 3.0}, {"branch": 3, "at": "q = (0, 0, 1/5)", "equivalent_wavevectors": 2, "frequency_cm-1": 40, "speed_km_per_s": 4.7, "lifetime_ps": 20, "percent_of_heat": 2.9}, {"branch": 3, "at": "q = (1/9, 1/9, 0)", "equivalent_wavevectors": 4, "frequency_cm-1": 49, "speed_km_per_s": 5.2, "lifetime_ps": 12, "percent_of_heat": 2.8}], "heat_capacity_weighted_anharmonic_linewidth_percent_of_frequency": 4.0, "cubic_forces_at_classical_thermal_displacements_percent_of_harmonic": 16, "four_phonon_percent_of_heat_carrying_phonons_scattering": 11, "tunnelling_percent_of_conductivity": 12}, "ground_state": {"method": "r²SCAN", "program": "our DFT code", "energy_above_hull_meV_per_atom": 0, "magnetic_order_without_4f_moments": "none"}, "notes_on_the_results": {"notes": ["The conductivity would be 13% higher without four-phonon scattering, and unchanged in the relaxation-time approximation.", "Our own correction for the longest sound waves, which phono3py's mesh samples poorly, gives 14% of the conductivity.", "The grains' walls are taken to scatter every phonon. The conductivity in grains includes 0.36 W/(m K) of tunnelling, which was calculated again with the walls' scattering added to the modes' widths. The values by axis within one grain include tunnelling.", "Tunnelling isn't calculated again for the mean values without four-phonon scattering and with one isotope of each element, but is held at 0.36 W/(m K).", "By the fitted force constants, the lowest optical mode at Γ is 65 cm⁻¹, moving the atoms mostly along c, with 90% of its kinetic energy on K; and the lowest mode of the waves that double the cell, at M, is 35 cm⁻¹, moving the atoms mostly along c, with 68% of its kinetic energy on K and 17% on O (12% on O2). Under 40 cm⁻¹ the fit can be off by tens of cm⁻¹, and can hide a weak instability. A mode can be low because its atoms are heavy, so these shares needn't show which atom is held most loosely.", "At 300 K its phonons are strongly damped. Heat then also shifts their frequencies, which is left out, and can change the value by a third or more.", "A separate calculation of its harmonic spectrum, by frozen waves, found no imaginary mode at its own wavevectors."]}, "run_times": {"this_property": ["Drawing of randomly displaced supercells: 2 s on 4 vCPUs (AMD EPYC).", "Our DFT code, r²SCAN single point, 70 runs: from 8 s (72 atoms, 4 k-points) to 31 s (90 atoms, 9 k-points) on 16 vCPUs, summing to 20 min.", "Our DFT code, r²SCAN DFPT permittivity and Born charges with their ground state (18 atoms, 36 k-points): 50 s on 16 vCPUs (AMD EPYC).", "phono3py and FourPhonon, phonon Boltzmann transport with three-phonon scattering and randomly sampled four-phonon processes, after a fit of force constants to given forces (18 atoms, 405 three-phonon q-points): 2.4 min on 16 vCPUs (AMD EPYC).", "Together these used 6.2 vCPU-hours."]}}